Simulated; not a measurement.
{"formula": "Sc3Fe7B2", "space_group": "R-3m", "property": "relaxed structure and formation energy", "method": {"name": "r²SCAN", "program": "dft", "known_error": "On magnetic metals in our tests, it missed measured formation enthalpies by 0.08 eV per atom and volumes by 2% on average. Its competing phases and elements may have used any of our builds. Put on one zero, their energies agreed within 0.13 meV per atom in nine of ten, but about one magnetic run in fifty ended in another state."}, "notes": ["A learned potential took the relaxation's first steps, and DFT finished it. No distortion of lower symmetry was looked for, except any that an order of spins or orbitals brings, so the crystal may be unstable against one.", "The hull is built from a list of measured and predicted phases of these elements, in the same method. Most of those were relaxed by a learned potential and then loosely by DFT, which in a few left the potential's cell as it was.", "In our tests the cohesive energies of 22 transition metals missed by 0.4 eV per atom on average, and a compound carries its elements' errors in proportion.", "The states at the Fermi level are averaged over about 0.1 eV.", "A label such as Sc1 counts that element's sites, in the structure's order.", "The formation energy is relative to hcp Sc (ferromagnetic in r²SCAN, unlike the real metal; the moments lower that metal by about 40 meV per Sc atom), ferromagnetic bcc Fe and α-rhombohedral B.", "Our list of phases has no other structure of this formula, so none was compared.", "r²SCAN puts the magnetic metals Cr, Fe and Co too low in energy beside many of their compounds, so one that has been made can seem unstable, most of all where that element is among its competing phases. In our tests, the formation energies of CoSb, Co₂P, Zr₂Co, HfCo₂, FeGe, FeSi and Cr₃Si lay about 0.1 to 0.2 eV per atom above measured ones, but those of Pt's alloys with Cr or Fe (CrPt₃, FePt, FePt₃ and Fe₃Pt) lay about as far below.", "r²SCAN can give a metal moments that are too large, or that the real one lacks, and can choose the wrong order."], "structure": {"cell": {"a": 4.986, "c": 21.235}, "sites": [["Sc", "3a", 0, 0, 0], ["Sc", "6c", 0, 0, 0.143], ["Fe", "3b", 0, 0, 0.5], ["Fe", "18h", 0.1666, 0.8334, 0.2622], ["B", "6c", 0, 0, 0.3326]], "relaxed_in": "r²SCAN", "before_relaxation": {"source": "a calculated one from the Alexandria database", "space_group": "R-3m", "cell": {"a": 4.964, "c": 21.08}, "sites": [["Sc", "3a", 0, 0, 0], ["Sc", "6c", 0, 0, 0.143], ["Fe", "3b", 0, 0, 0.5], ["Fe", "18h", 0.1665, 0.8335, 0.2621], ["B", "6c", 0, 0, 0.3331]]}}, "values": {"formation_energy_eV_per_atom": -0.261, "energy_above_hull_meV_per_atom": 49, "cohesive_energy_eV_per_atom": 5.02, "band_gap_eV": 0.0, "states_at_fermi_level_per_eV_per_atom": 0.37, "unenhanced_sommerfeld_coefficient_mJ_per_K2_per_mol_of_atoms": 0.87, "density_g_per_cm3": 5.96, "volume_Å3_per_atom": 12.7, "magnetic_order": "ferrimagnetic", "kind_of_order_is_decided_in_this_method": true, "net_moment_μB_per_formula_unit": 12.63, "dimensions_of_bonding": 3, "is_polar": false, "nearest_neighbours_Å": {"Fe–B": 2.08, "Fe–Fe": 2.49, "Sc–B": 2.88, "Sc–Fe": 2.91}, "neighbours": {"Sc1": "6 B at 2.88 Å, 12 Fe at 2.92 Å and 2 Sc at 3.04 Å", "Sc2": "12 Fe (3 at 2.91 and 9 at 2.92 Å) and 4 Sc (1 at 3.04 and 3 at 3.05 Å)", "Fe1": "6 Fe at 2.49 Å and 6 Sc at 2.92 Å [icosahedron]", "Fe2": "2 B at 2.08 and 2.10 Å (87° apart), 5 Fe at 2.49 Å and 5 Sc (1 at 2.91 and 4 at 2.92 Å)", "B": "6 Fe (3 at 2.08 and 3 at 2.10 Å) and 3 Sc at 2.88 Å"}, "lowest_mixture_of_other_formulas": [{"formula": "Sc6Fe23", "space_group": "Fm-3m", "share_of_atoms": 0.659, "formation_energy_eV_per_atom": -0.105, "structure_is_by_analogy": true}, {"formula": "ScB2", "space_group": "P6/mmm", "share_of_atoms": 0.25, "formation_energy_eV_per_atom": -0.903, "structure_is_from": "the Materials Project"}, {"formula": "ScFe2", "space_group": "Fd-3m", "share_of_atoms": 0.091, "formation_energy_eV_per_atom": -0.164, "structure_is_from": "the Materials Project"}], "energy_above_that_mixture_meV_per_atom": 49}, "notes_on_the_results": {"notes": ["The relaxed crystal is itself among the listed phases, one from Alexandria."]}, "run_times": {"relaxation_and_ground_state": ["The learned potential PET-OMat, first guess at the structure, which DFT may not use (12 atoms): 12 s on 4 vCPUs (AMD EPYC).", "r²SCAN single point, 3 runs (12 atoms, spin-polarised): from 35 s (108 k-points) to 42 s (320 k-points, light settings) on 4 vCPUs, summing to 2.0 min.", "r²SCAN relaxation (12 atoms, 256 k-points, spin-polarised, 6 steps): 30 s on 4 vCPUs (Intel Xeon 6975P-C).", "r²SCAN single point, 7 runs (12 atoms, light settings): from 12 s (320 k-points) to 36 s (320 k-points, spin-polarised) on 4 vCPUs, summing to 3.0 min.", "r²SCAN single point, 13 runs (spin-polarised): from 7 s (12 atoms, 392 k-points, light settings) to 36 s (48 atoms, 100 k-points, light settings) on 16 vCPUs (AMD EPYC), summing to 4.7 min.", "r²SCAN single point (12 atoms, 675 k-points, spin-polarised): 11 s on 16 vCPUs (AMD EPYC).", "r²SCAN single point (12 atoms, 784 k-points, spin-polarised): 69 s on 4 vCPUs (Intel Xeon Platinum 8259CL).", "r²SCAN relaxation, 2 runs (spin-polarised): 18 s (24 atoms, 128 k-points, 6 steps) and 44 s (12 atoms, 256 k-points, 5 steps) on 16 vCPUs (AMD EPYC).", "r²SCAN single point with band energies (12 atoms, 784 k-points, bands at 165 k-points, spin-polarised): 29 s on 16 vCPUs (AMD EPYC).", "Together these used 2.2 vCPU-hours."]}}